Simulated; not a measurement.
{"material": "amorphous B₅₉C₄₁ at 1.864 g/cm³", "family": "covalent amorphous films", "design": {"base": "B", "second": "C", "second_percent": 41, "third": null, "third_percent": 0, "fourth": null, "fourth_percent": 0, "packing": 66}, "nominal_atomic_percent": {"B": 59.0, "C": 41.0}, "method": "One cell of this glass, which learned potentials quenched from the melt and DFT then relaxed. One cell's values scatter about the glass's. Springs hindered gas molecules from forming while it was hot, and where there is Si they also hinder any O from bonding to C or H. The density is an input. So fast a quench leaves far more dangling bonds than a real film has, and the composition may really crystallise or unmix. VASP then calculated the cells in r²SCAN+rVV10 at one k-point, without spin. A cell counts as relaxed if no force is over 0.15 eV/Å. A learned potential proposes how the ions follow a strain or a field, and directions in which it slides are pinned. That can leave one cell's modulus a fifth too high. The moduli are Voigt's averages, an upper bound. Neighbours are counted within 0.4 Å of the sum of their covalent radii but not across four-membered rings, and their means are over the atoms other than hydrogen. The mean bond length averages each kind of bond's median, and leaves out bonds to hydrogen. The formation energy is from the elements' crystals and molecules, whose runs had their own cutoff and k-meshes, with no correction. The electrons' responses are plain r²SCAN's. The spectrum is of independent electrons on a finer mesh, with the empty bands raised by HSE06's shift. The index is at 633 nm, from ε∞ in a finite field, with that spectrum's dispersion. A defect's absorption can pull a cell's index below √ε∞.", "check_against_measurements": {"summary": "Against measurements on deposited films, at their measured densities, this method's mean error, and its root-mean-square error in a change, were: Young's modulus 15% high and 31% (9 cases, and 4 with no value); index 31% high and 76% (10 cases, and 7 with no value); dielectric constant κ 4% low and 23% (13 cases, and 1 with no value). Over amorphous materials of all sorts, they were 1% high and 2% for 50 bond lengths, and 1% high and 13% for 53 coordination numbers. The index did no better than predicting no change. No formation energy or thermal conductivity was compared.", "properties": {"Young's modulus": {"bar": "missed, with an error in a change of 31%, against a bar of 22% and 143% for predicting no change", "least_change_taken_as_resolved": "37%"}, "dielectric constant κ": {"bar": "missed, with an error in a change of 23%, against a bar of 15% and 40% for predicting no change", "least_change_taken_as_resolved": "27%"}, "mean bond length": {"bar": "missed, with an error in a change of 2.7% among films, against a bar of 2% and 22% for predicting no change", "least_change_taken_as_resolved": "4%"}, "mean coordination number": {"bar": "missed, with an error in a change of 13% (15% among films), against a bar of 10% and 69% for predicting no change", "least_change_taken_as_resolved": "17%"}}, "failed": {"refractive index": "an error in a change of 76%, against a bar of 3.5% and 18% for predicting no change"}}, "atoms_in_the_cell": {"B": 58, "C": 40}, "density_g_per_cm3": 1.864, "youngs_modulus_gpa": 189.751, "mean_coordination": 3.857, "mean_bond_length_angstrom": 1.649, "formation_energy_ev_per_atom": 0.392, "pressure_gpa": -5.533, "bulk_modulus_gpa": 123.411, "shear_modulus_gpa": 76.282, "hse06_gap_between_levels_at_gamma_ev": 0.697, "failures": ["It gave no response to a field. The electrons didn't reach self-consistency."], "structure_from_the_learned_potential": {"cubic_cell_side_angstrom": 9.955, "positions_angstrom": {"B": [[3.109, 5.475, 5.393], [5.399, 8.644, 2.078], [7.512, 9.824, 1.48], [8.86, 3.669, 8.195], [2.705, 8.172, 9.003], [4.166, 2.101, 9.299], [8.789, 4.906, 2.205], [8.092, 5.92, 9.184], [4.588, 1.215, 6.959], [9.802, 9.683, 9.592], [1.805, 6.513, 1.43], [7.249, 5.738, 3.034], [2.431, 7.903, 0.77], [6.867, 9.911, 9.758], [3.781, 3.565, 7.165], [1.352, 8.899, 9.488], [1.338, 1.589, 3.273], [3.709, 6.039, 7.872], [1.566, 8.811, 3.095], [8.198, 9.81, 8.592], [0.578, 4.994, 9.847], [9.271, 9.653, 1.4], [0.132, 4.077, 3.096], [8.253, 8.819, 0.141], [9.772, 1.214, 0.596], [1.339, 1.797, 0.78], [2.859, 3.021, 1.494], [6.382, 2.607, 8.03], [2.57, 7.042, 5.153], [8.848, 1.625, 3.196], [5.377, 5.758, 6.468], [6.979, 4.696, 1.884], [7.535, 7.671, 3.185], [5.75, 5.17, 9.48], [6.581, 7.676, 0.263], [8.393, 2.206, 0.413], [3.041, 0.499, 1.295], [8.346, 4.093, 0.589], [2.764, 0.03, 4.789], [6.895, 0.024, 3.888], [9.768, 6.326, 2.677], [5.256, 9.605, 0.047], [3.988, 7.229, 0.123], [7.092, 3.096, 9.693], [2.081, 4.362, 2.033], [9.844, 9.849, 3.924], [3.2, 4.726, 9.838], [3.286, 9.814, 8.748], [6.693, 6.371, 7.214], [1.96, 2.556, 9.373], [8.303, 6.661, 1.744], [6.721, 6.554, 5.627], [9.145, 1.375, 8.872], [0.391, 2.681, 5.159], [7.169, 7.884, 6.98], [3.948, 9.224, 2.794], [7.178, 0.562, 6.49], [7.339, 1.442, 9.029]], "C": [[2.906, 9.348, 6.237], [1.64, 3.492, 5.602], [7.032, 6.61, 4.224], [4.017, 0.637, 9.953], [8.463, 1.19, 1.705], [2.294, 1.714, 2.024], [3.33, 3.194, 0.017], [1.792, 5.176, 0.64], [5.209, 8.059, 0.628], [2.647, 9.049, 1.857], [9.466, 2.011, 6.245], [2.196, 3.217, 6.932], [9.787, 2.394, 7.719], [6.453, 4.197, 0.598], [0.049, 2.616, 3.603], [6.868, 5.273, 8.344], [1.513, 4.832, 3.42], [4.166, 0.083, 4.068], [1.35, 2.712, 7.942], [7.961, 7.171, 0.228], [1.367, 0.285, 4.136], [4.255, 5.795, 9.381], [7.298, 3.824, 8.033], [2.726, 7.934, 6.418], [3.471, 0.175, 7.249], [5.489, 0.346, 4.64], [2.891, 7.34, 7.699], [4.783, 2.496, 7.864], [8.427, 1.221, 5.777], [6.776, 9.019, 2.666], [1.418, 6.308, 3.003], [1.862, 7.392, 3.834], [8.32, 0.68, 4.363], [9.236, 4.85, 9.222], [9.061, 7.629, 2.883], [4.073, 5.049, 6.564], [7.589, 9.223, 7.27], [2.162, 4.474, 4.733], [5.695, 0.787, 5.951], [9.834, 8.872, 2.688]]}}, "structure_relaxed_by_dft": {"cubic_cell_side_angstrom": 9.955, "positions_angstrom": {"B": [[3.23, 5.445, 5.44], [5.426, 8.586, 2.131], [7.487, 9.847, 1.521], [8.842, 3.699, 8.185], [2.719, 8.168, 9.009], [4.134, 2.09, 9.227], [8.742, 4.922, 2.156], [8.034, 6.039, 9.086], [4.588, 1.142, 6.948], [9.799, 9.723, 9.606], [1.676, 6.539, 1.421], [7.247, 5.751, 2.893], [2.356, 7.919, 0.785], [6.875, 9.849, 9.804], [3.785, 3.559, 7.187], [1.342, 8.901, 9.494], [1.305, 1.602, 3.274], [3.693, 6.04, 7.918], [1.584, 8.833, 3.115], [8.222, 9.848, 8.639], [0.479, 5.059, 9.892], [9.27, 9.675, 1.458], [0.116, 4.114, 3.094], [8.298, 8.823, 0.194], [9.738, 1.251, 0.635], [1.303, 1.805, 0.76], [2.85, 3.033, 1.442], [6.369, 2.524, 7.981], [2.614, 7.02, 5.171], [8.836, 1.659, 3.206], [5.647, 5.55, 6.817], [6.905, 4.659, 1.834], [7.565, 7.633, 3.18], [5.716, 5.177, 9.449], [6.553, 8.048, 0.13], [8.329, 2.176, 0.393], [3.036, 0.541, 1.251], [8.262, 4.134, 0.543], [2.739, 9.925, 4.793], [6.92, 0.014, 3.947], [9.793, 6.345, 2.554], [5.23, 9.604, 0.114], [3.962, 7.272, 0.144], [7.122, 3.108, 9.604], [2.102, 4.378, 2.06], [9.8, 9.866, 3.983], [3.194, 4.742, 9.855], [3.293, 9.762, 8.683], [7.12, 6.307, 7.083], [1.962, 2.544, 9.352], [8.294, 6.682, 1.672], [6.663, 6.215, 5.507], [9.157, 1.388, 8.888], [0.39, 2.715, 5.162], [7.505, 7.859, 7.155], [3.91, 9.283, 2.834], [7.245, 0.531, 6.53], [7.306, 1.392, 8.993]], "C": [[2.835, 9.296, 6.217], [1.653, 3.526, 5.602], [7.023, 6.51, 4.174], [3.992, 0.646, 9.9], [8.434, 1.214, 1.738], [2.23, 1.753, 2.009], [3.333, 3.213, 9.918], [1.746, 5.143, 0.661], [5.148, 8.084, 0.724], [2.673, 9.078, 1.853], [9.464, 2.054, 6.243], [2.2, 3.248, 6.931], [9.786, 2.448, 7.73], [6.467, 4.221, 0.5], [0.032, 2.648, 3.573], [6.695, 5.187, 8.147], [1.534, 4.852, 3.437], [4.204, 0.058, 4.085], [1.338, 2.762, 7.939], [7.868, 7.216, 0.162], [1.35, 0.303, 4.145], [4.25, 5.819, 9.428], [7.268, 3.756, 7.991], [2.636, 7.893, 6.44], [3.444, 0.147, 7.191], [5.516, 0.293, 4.703], [2.811, 7.306, 7.725], [4.776, 2.45, 7.797], [8.431, 1.261, 5.79], [6.78, 9.019, 2.733], [1.416, 6.333, 3.063], [1.906, 7.405, 3.836], [8.346, 0.686, 4.388], [9.149, 4.931, 9.178], [9.088, 7.628, 2.9], [4.178, 5.057, 6.673], [7.719, 9.225, 7.298], [2.227, 4.492, 4.75], [5.738, 0.667, 6.021], [9.868, 8.885, 2.733]]}}, "run_times": ["melt and quenches on learned NEPs in LAMMPS, and an anneal on PET-MAD-S 1.6, 6 runs (98 to 102 atoms): 2,603 to 7,208 s each on 4 vCPUs (AMD EPYC, Intel Xeon).", "r²SCAN+rVV10 relaxation in VASP, 5 runs (98 to 102 atoms): 532 to 1,086 s each on 16 vCPUs (AMD EPYC, Intel Xeon).", "r²SCAN response to a field in VASP, 2 runs (98 to 102 atoms): 1,342 to 1,860 s each on 16 vCPUs (AMD EPYC).", "r²SCAN+rVV10 force constants in VASP, 2 runs (98 to 102 atoms): 346 to 536 s each on 16 vCPUs (AMD EPYC, Intel Xeon).", "r²SCAN+rVV10 elastic constants in VASP, 5 runs (98 to 102 atoms): 703 to 1,711 s each on 16 vCPUs (AMD EPYC).", "HSE06 levels in VASP, 4 runs (98 to 102 atoms): 47 to 105 s each on 16 vCPUs (AMD EPYC, Intel Xeon).", "r²SCAN optical spectrum in VASP, 4 runs (98 to 102 atoms): 178 to 258 s each on 16 vCPUs (AMD EPYC, Intel Xeon).", "r²SCAN response to a field in VASP (again, by damped steps, as the Born charges had missed their sum rule) (102 atoms): 4,901 s on 16 vCPUs (Intel Xeon).", "r²SCAN response to a field in VASP, with no result, 2 runs: 42 to 2,252 s each on 16 vCPUs (AMD EPYC, Intel Xeon)."]}